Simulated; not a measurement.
{"material": "amorphous Si₇₉Ta₁₆Sc₅ oxide", "family": "silicate, aluminate and oxynitride glasses", "design": {"Al": 0, "Mg": 0, "Sr": 0, "La": 0, "Y": 0, "Sc": 5, "Ta": 16, "Ti": 0, "nitrogen": 0}, "nominal_atomic_percent": {"Si": 25.86, "Ta": 5.24, "Sc": 1.64, "O": 67.27}, "method": "A learned potential (a NEP fitted to r²SCAN) cooled 16 melts of about 399 atoms from 3984 K at 7 K/ps in LAMMPS. Anions were kept from pairing in the melts, and any percentage of N in the name is of the anions. The densities and neighbours are the potential's, at 300 K, over the 16 that stayed amorphous. The mean coordination counts the anions around a cation, which lie within 2.75 Å of Sc, 2.1 Å of Si and 2.6 Å of Ta. The neighbours are counted in the same way. The rest are means over small cells, which the potential quenched faster. r²SCAN in the DFT code relaxed the atoms without spin, in a cell whose volume the potential had set, and HSE06 was run on the result. A gap lies between a cell's highest filled and lowest empty levels at Γ, so tail and defect states count. The formation energy is from the elements' crystals and O₂ and N₂ molecules, with no correction. The quench is many orders of magnitude faster than any real melt's, and the glass has no hydrogen or pores, so a deposited film may be denser or lighter. This composition may crystallise or unmix when it is really melted.", "check_against_measurements": {"summary": "This method's density was compared with 56 measurements on bulk silicate, aluminate and oxynitride glasses, of which 23 were new after the potential's last refit. It was 4% low on average and 11% low at worst, in the only glass with Ta, and a change between two glasses was off by 3.7% (root mean square). Only one glass had Ti, and every one with nitrogen also had Mg, Sr, Sc, Y or La. The number density is the same quantity over the known mean mass, so it has the same errors. No deposited film was compared, and nor was any gap, formation energy or coordination number.", "properties": {"density": {"bar": "met", "least_change_taken_as_resolved": "8%"}, "number density": {"bar": "met", "least_change_taken_as_resolved": "8%"}}}, "density_g_per_cm3": {"mean": 3.071, "standard_error": 0.017}, "atoms_per_nm3": {"mean": 65.476, "standard_error": 0.373}, "mean_coordination": {"mean": 4.227, "standard_error": 0.008}, "formation_energy_ev_per_atom": {"mean": -2.943, "standard_error": 0.006}, "r2scan_gap_ev": {"mean": 4.468, "standard_error": 0.165}, "hse06_gap_ev": {"mean": 5.659, "standard_error": 0.179}, "each_glass_density_g_per_cm3": [3.172, 3.136, 2.921, 3.021, 3.124, 3.028, 3.009, 3.021, 3.043, 3.15, 3.041, 3.047, 3.127, 3.072, 3.13, 3.093], "neighbours": {"Sc": {"O": {"number": 4.962, "distance_angstrom": 2.112}}, "Si": {"O": {"number": 4.002, "distance_angstrom": 1.626}}, "Ta": {"O": {"number": 5.104, "distance_angstrom": 1.95}}}, "small_cells": {"asked": 6, "relaxed": 6, "with_hse06": 6, "whose_relaxation_ended_early": 0, "with_crystalline_order": 0}, "run_times": ["a learned potential's quench at 7 K/ps in LAMMPS, 4 melts to a run, 4 runs (398 to 400 atoms): 3,326 to 3,943 s each on 4 vCPUs (AMD EPYC).", "a learned potential's quench of 6 small cells in LAMMPS (79 atoms): 227 s on 4 vCPUs (AMD EPYC).", "r²SCAN relaxation, 6 runs (79 to 83 atoms): 29 to 148 s each on 16 vCPUs (Intel Xeon).", "r²SCAN single point, 6 runs (79 to 83 atoms): 8 to 18 s each on 16 vCPUs (Intel Xeon).", "HSE06 single point, 6 runs (79 to 83 atoms): 24 to 34 s each on 16 vCPUs (Intel Xeon)."]}